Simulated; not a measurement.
{"formula": "Sc3Ag2", "space_group": "P4/mmm", "property": "orbital make-up of the electronic states", "method": {"name": "r²SCAN, with Löwdin's projections of the states", "program": "our DFT code", "known_error": "In our tests on 61 crystals, our DFT code and VASP agreed within 0.05 eV on a centre and 1 point on a share nine times in ten, but another choice of orbitals often changes a share by 10 to 60% of itself, and typically moves a centre by 0.1 eV, or by 0.3 for an early metal's d and 0.7 for a metal's p."}, "notes": ["Our DFT code projects the states on free atoms' orbitals, made orthogonal by Löwdin's method, and our own script averages over energy, so counts and shares are approximate.", "A shell's centre is the mean energy of the middle 80% of its filled states, over all its element's atoms, and its marks are the means around their 10% and 90% points. Its count includes its share of the bonds, so a formally empty shell has one too.", "Energies are from the Fermi level, and states are counted down to −12 eV, or −17 for Sc 3d. A shell may have gaps between its marks, so its centre is a mean and needn't be a level. Weight in a distant band can pull a mark far out, and the centre too.", "Densities of states are of both spins, and are converged to about 5%, except beside narrow peaks and in dips. Those at the Fermi level are averaged over about 0.1 eV, so beside a steep edge they take in its tail.", "The rest of the states lies in shells that aren't named, such as most elements' outer s, or in no orbital, as between the atoms. Most metals' empty p shells aren't projected on, so their neighbours' counts and shares take in part of that weight.", "The d shell of Sc is wide enough to take in part of the neighbours' states, so its weight in the filled states and at the Fermi level can be too high.", "The remaining notes are on the crystal's structure and ground state.", "r²SCAN can give a metal moments that are too large, or that the real one lacks, and can choose the wrong order."], "structure": {"cell": {"a": 3.379, "c": 18.432}, "sites": [["Sc", "1a", 0, 0, 0], ["Sc", "1d", 0.5, 0.5, 0.5], ["Sc", "2g", 0, 0, 0.1884], ["Sc", "2g", 0, 0, 0.3774], ["Ag", "2h", 0.5, 0.5, 0.0932], ["Ag", "2h", 0.5, 0.5, 0.2842]], "relaxed_in": "r²SCAN", "starting_structure": "a calculated one from the Alexandria database"}, "values": {"filled_shells": {"Sc 3d": {"electrons_per_atom": 1.8, "centre_eV": -1.33, "lower_mark_eV": -4.7, "upper_mark_eV": -0.2}, "Ag 4d": {"electrons_per_atom": 9.7, "centre_eV": -5.35, "lower_mark_eV": -5.8, "upper_mark_eV": -4.7}}, "states_at_the_fermi_level_per_eV_per_atom": 0.77, "mean_states_per_eV_per_atom_in_ranges_from_the_fermi_level": {"−1.5 to 0 eV": 0.72, "−0.3 to 0 eV": 0.83, "0 to 0.3 eV": 0.76, "0 to 1.5 eV": 1.19}, "shares_at_the_fermi_level_percent": {"Sc 3d": 73, "Ag 4d": 3, "the rest": 24}, "states_at_the_fermi_level_per_eV_per_atom_of_its_element": {"Sc 3d": 0.93, "Ag 4d": 0.06}}, "ground_state": {"method": "r²SCAN", "program": "our DFT code", "energy_above_hull_meV_per_atom": 26, "magnetic_order": "antiferromagnetic"}, "notes_on_the_results": {"notes": ["Within 1.5 eV of the Fermi level the density of states, per eV and atom and averaged over about 0.1 eV, is highest (1.85) at +0.50 eV. It stays above half of that from +0.28 to +0.72 eV. Within 1.5 eV of the Fermi level it is lowest (0.37) at −1.45 eV."]}, "run_times": {"this_property": ["Our DFT code, r²SCAN single point with density of states, 2 runs (20 atoms, 363 k-points, 1,083-point k-mesh for the density of states, spin-polarised): 97 to 98 s each on 16 vCPUs (AMD EPYC)."]}}